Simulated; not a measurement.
{"formula": "SrMgPd", "space_group": "Pnma", "property": "surface energy and work function", "of": {"face": "(1 0 0)", "termination": "Sr, with Mg at 0.81 Å beneath it as cut"}, "method": {"name": "r²SCAN on a slab", "program": "dft", "known_error": "In our r²SCAN tests, work functions were 0.2 eV too low on average and up to 0.7 (37 faces of 16 crystals), and five elements' mean surface energies within 21% of measurement; compounds' are untested."}, "notes": ["The surface stress is rough: in our test on one face of a metal, it went from 0.8 to 1.9 N/m with the mesh and the thickness.", "The slab is bare and stoichiometric. A learned potential (PET-OMat) chose its cut and starting positions, from which r²SCAN relaxed it. A reconstruction may have been missed, and no other thickness was tried."], "structure": {"cell": {"a": 7.646, "b": 4.453, "c": 8.794}, "sites": [["Sr", "4c", 0.0292, 0.25, 0.1782], ["Mg", "4c", 0.135, 0.25, 0.5593], ["Pd", "4c", 0.2797, 0.25, 0.8814]], "relaxed_in": "r²SCAN", "starting_structure": "a calculated one from the Materials Cloud three-dimensional crystals database, as copied in the data set Massive Atomic Diversity", "slab": {"atoms": 24, "thickness_A": 15.3, "surface_cell": {"a": 4.45, "b": 8.79, "gamma": 90.0}}}, "values": {"surface_energy_J_per_m2": 0.79, "work_function_eV": 2.46, "tensile_surface_stress_averaged_over_directions_N_per_m": 1.2, "outer_atoms_move_out_from_slab_middle_A": {"Sr": -0.11}}, "ground_state": {"method": "r²SCAN", "program": "dft", "energy_above_hull_meV_per_atom": 0, "magnetic_order": "none"}, "notes_on_the_results": {"notes": ["The cut breaks 15.3 Sr–Mg (3.44 to 3.67 Å), 10.2 Sr–Pd (3.29 Å), 5.1 Mg–Mg (3.21 Å), 5.1 Mg–Pd (2.77 Å) and 5.1 Sr–Sr (3.87 Å) bonds per nm², for the two new faces together."]}, "run_times": {"this_property": ["The learned potential PET-OMat, first guess at the structure, which DFT may not use (12 atoms): 13 s on 4 vCPUs (AMD EPYC).", "The learned potential PET-OMat, screening and relaxations of candidate slabs, 3 runs (at most 112 atoms): from 34 s (1 face) to 2.0 min (13 faces) on 16 vCPUs, summing to 3.3 min.", "r²SCAN relaxation in a fixed cell, 3 runs (24 atoms, cell with vacuum, 4 steps): from 27 s to 78 s (both of those: 45 k-points) on 16 vCPUs, summing to 2.5 min.", "r²SCAN single point, 6 runs: from 21 s (12 atoms, 819 k-points) to 59 s (24 atoms, 104 k-points, cell with vacuum) on 16 vCPUs (AMD EPYC), summing to 3.1 min.", "Together these used 2.4 vCPU-hours.", "These runs were for 3 cuts of its faces together."]}}